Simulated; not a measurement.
{"material": "amorphous Si₈₆N₁₄ at 2.393 g/cm³", "family": "covalent amorphous films", "design": {"base": "Si", "second": "N", "second_percent": 14, "third": null, "third_percent": 0, "fourth": null, "fourth_percent": 0, "packing": 98}, "nominal_atomic_percent": {"N": 14.0, "Si": 86.0}, "method": "Learned potentials (NEPs) cooled 6 melts of about 100 atoms (starting temperature 2500 to 3500 K) at 4.8 to 85 K/ps, at the design's density. Of several coolings of each, the amorphous one of lowest energy was annealed by the learned potential PET-MAD. The amorphous ones were 6 from NEP89. r²SCAN+rVV10 then relaxed each glass's atoms at 0 K. Springs hindered gas molecules from forming while it was hot, and where there is Si they also hinder any O from bonding to C or H. The density is an input. So fast a quench leaves far more dangling bonds than a real film has, and the composition may really crystallise or unmix. VASP then calculated the cells in r²SCAN+rVV10 at one k-point, without spin. A cell counts as relaxed if no force is over 0.15 eV/Å. A learned potential proposes how the ions follow a strain or a field, and directions in which it slides are pinned. That can leave one cell's modulus a fifth too high. The moduli are Voigt's averages, an upper bound. Neighbours are counted within 0.4 Å of the sum of their covalent radii but not across four-membered rings, and their means are over the atoms other than hydrogen. The mean bond length averages each kind of bond's median, and leaves out bonds to hydrogen. The formation energy is from the elements' crystals and molecules, whose runs had their own cutoff and k-meshes, with no correction. The electrons' responses are plain r²SCAN's. The spectrum is of independent electrons on a finer mesh, with the empty bands raised by HSE06's shift. The index is at 633 nm, from ε∞ in a finite field, with that spectrum's dispersion. A defect's absorption can pull a cell's index below √ε∞.", "check_against_measurements": {"summary": "Against measurements on deposited films, at their measured densities, this method's mean error, and its root-mean-square error in a change, were: Young's modulus 15% high and 31% (9 cases, and 4 with no value); index 31% high and 76% (10 cases, and 7 with no value); dielectric constant κ 4% low and 23% (13 cases, and 1 with no value). Over amorphous materials of all sorts, they were 1% high and 2% for 50 bond lengths, and 1% high and 13% for 53 coordination numbers. The index did no better than predicting no change. No formation energy or thermal conductivity was compared.", "properties": {"Young's modulus": {"bar": "missed, with an error in a change of 31%, against a bar of 22% and 143% for predicting no change", "least_change_taken_as_resolved": "37%"}, "dielectric constant κ": {"bar": "missed, with an error in a change of 23%, against a bar of 15% and 40% for predicting no change", "least_change_taken_as_resolved": "27%"}, "mean bond length": {"bar": "missed, with an error in a change of 2.7% among films, against a bar of 2% and 22% for predicting no change", "least_change_taken_as_resolved": "4%"}, "mean coordination number": {"bar": "missed, with an error in a change of 13% (15% among films), against a bar of 10% and 69% for predicting no change", "least_change_taken_as_resolved": "17%"}}, "failed": {"refractive index": "an error in a change of 76%, against a bar of 3.5% and 18% for predicting no change"}}, "caution": "Some of these results are doubtful; see the notes after them.", "density_g_per_cm3": {"mean": 2.393, "standard_error": 0.0, "cells": 6}, "youngs_modulus_gpa": {"mean": 126.845, "standard_error": 2.126, "cells": 5}, "refractive_index": {"mean": 4.036, "standard_error": 0.005, "cells": 3}, "static_dielectric_constant": {"mean": 16.467, "standard_error": 0.386, "cells": 2}, "mean_coordination": {"mean": 3.843, "standard_error": 0.008, "cells": 6}, "mean_bond_length_angstrom": {"mean": 2.235, "standard_error": 0.001, "cells": 6}, "formation_energy_ev_per_atom": {"mean": 0.02, "standard_error": 0.007, "cells": 6}, "pressure_gpa": {"mean": -1.035, "standard_error": 0.21, "cells": 6}, "reuss_lower_bound_on_youngs_modulus_gpa": 124.654, "neighbours": {"N": {"Si": {"number": 3.012, "median_distance_angstrom": 1.763}}, "Si": {"N": {"number": 0.49, "median_distance_angstrom": 1.763}, "Si": {"number": 3.488, "median_distance_angstrom": 2.368}}}, "notes_on_the_results": {"remarks": ["Cell 2 gave no response to a field. Its gap in r²SCAN is under 0.25 eV, which is too narrow for a finite field.", "Cell 3 gave no ions' response. The learned potential, which proposes the ions' moves, kept sliding into other minima.", "Cell 3 gave no elastic constants. The learned potential, which proposes the ions' moves, kept sliding into other minima.", "Cell 4's response to a field is kept, but is doubtful. Its gap in r²SCAN is under 0.25 eV on the spectrum's finer mesh, and defect levels often inflate such a cell's ε∞, which here is 14.8.", "Where a cell's gap on that mesh is over 0.25 eV, ε∞ is 13.5, 15.0.", "HSE06's highest filled and lowest empty levels at Γ, which may be a defect's, lie 0.89, 0.17, 0.57, 0.59 eV apart in the cells. It puts the six levels on each side of the gap 0.37 eV further apart, on average, than r²SCAN does.", "The cells' own indices are 4.047, 4.034, 4.028.", "These cells' mean spectrum absorbs at the index's wavelength (α is about 200,000 cm⁻¹), so that figure is the real part."]}, "run_times": ["melt and quenches on learned NEPs in LAMMPS, and an anneal on PET-MAD-S 1.6, 6 runs (100 atoms): 3,147 to 4,572 s each on 4 vCPUs (AMD EPYC).", "r²SCAN+rVV10 relaxation in VASP, 6 runs (100 atoms): 517 to 1,412 s each on 16 vCPUs (AMD EPYC, Intel Xeon).", "r²SCAN response to a field in VASP, 3 runs (100 atoms): 2,027 to 2,761 s each on 16 vCPUs (AMD EPYC, Intel Xeon).", "r²SCAN+rVV10 force constants in VASP, 2 runs (100 atoms): 625 to 673 s each on 16 vCPUs (AMD EPYC).", "r²SCAN+rVV10 elastic constants in VASP, 5 runs (100 atoms): 1,142 to 1,935 s each on 16 vCPUs (AMD EPYC, Intel Xeon).", "HSE06 levels in VASP, 4 runs (100 atoms): 109 to 137 s each on 16 vCPUs (AMD EPYC).", "r²SCAN optical spectrum in VASP, 4 runs (100 atoms): 468 to 673 s each on 16 vCPUs (AMD EPYC, Intel Xeon).", "r²SCAN response to a field in VASP, with no result: 60 s on 16 vCPUs (Intel Xeon).", "r²SCAN+rVV10 force constants in VASP, with no result: 515 s on 16 vCPUs (AMD EPYC).", "r²SCAN+rVV10 elastic constants in VASP, with no result: 335 s on 16 vCPUs (AMD EPYC)."]}